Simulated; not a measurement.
{"formula": "Sc2FeSn6", "space_group": "Cmmm", "property": "altermagnetism and spin splitting", "method": {"name": "r²SCAN", "program": "dft", "known_error": "Its classing of a given order agreed with a second analysis for all 137 antiferromagnets in our tests, so it is as sure as the calculated order and structure."}, "notes": ["In the calculated order, spins are opposed in all of the Fe–Fe pairs at 4.29 Å and in none at 6.07 Å. The real crystal's pattern can be another.", "The values leave out spin–orbit coupling.", "The remaining notes are on the crystal's structure and ground state.", "r²SCAN puts the magnetic metals Cr, Fe and Co too low in energy beside many of their compounds, so one that has been made can seem unstable, most of all where that element is among its competing phases. r²SCAN puts grey tin, the reference for Sn, about 0.1 eV per atom too far below white tin, the metal (against the real difference in Mehl et al., arXiv:2010.07168). So a metal's formation energy can be about 0.1 eV too high for each Sn atom, as our fit to measured intermetallics also finds, with a wide scatter. That changes its energy above the hull only where elemental Sn is a competing phase.", "r²SCAN can give a metal moments that are too large, or that the real one lacks, and can choose the wrong order."], "structure": {"cell": {"a": 4.285, "b": 22.425, "c": 4.3}, "sites": [["Sc", "4i", 0, 0.1798, 0], ["Fe", "2c", 0.5, 0, 0.5], ["Sn", "4i", 0, 0.4253, 0], ["Sn", "4j", 0, 0.0752, 0.5], ["Sn", "4j", 0, 0.2945, 0.5]], "relaxed_in": "r²SCAN", "starting_structure": "a guess, made by putting other elements into a structure that a learned potential had relaxed, and scaling its cell"}, "values": {"is_altermagnet": false, "largest_spin_moment_within_a_sphere_μB": 2.48}, "ground_state": {"method": "r²SCAN", "program": "dft", "energy_above_hull_meV_per_atom": 68, "magnetic_order": "antiferromagnetic"}, "notes_on_the_results": {"notes": ["It isn't an altermagnet, since a translation takes one spin's atoms to the other's, which makes the two spins' bands the same at every k-point. None of the orders that were searched is one."]}}